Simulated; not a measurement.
{"material": "HfO2 with Be on 3.12% of the cation sites and compensating vacancies on 1.56% of the O sites, as a (001) film at -2% biaxial strain", "wanted": "its permittivity, stiffness and piezoelectric constants", "series": ["HfO2 with 1 X on cation sites and 1 anion vacancy, in a cell of 32 formula units, as a (001) film at -2% strain: the element X changes", "Fluorite oxides with 1 Be on cation sites and 1 anion vacancy, in a cell of 32 formula units, as a (001) film at -2% strain: the host changes", "HfO2 with 1 Be on cation sites and 1 anion vacancy, in a cell of 32 formula units, as a (001) film: the strain changes"], "method": "Plane-wave PAW DFT in our DFT code, at 0 K, in a neutral periodic cell of 32 formula units, Hf31BeO63, with a smooth cutoff centred at 570 eV (510 in HSE06). Structures were searched with the learned potential PET-MAD, and relaxed on the forces of r²SCAN+rVV10. The cations are in one fixed quasi-random arrangement. Vacancies and guest anions are on the lowest sites that a search of each stress-free phase found. The search for the tetragonal phase leans against forms in which Hf and Zr lose their eighth bond, so such a form can lie lower. The film is a bulk cell with no surfaces, whose plane is held at this strain from the same composition's stress-free polar phase (positive is tensile). It can stretch and shear out of that plane. The other phases are clamped to that plane, each in the lowest of the orientations that fit it best. One that wasn't found may last in an orientation that fits less well. Values in r²SCAN, PBEsol and LDA are each relaxed again in that functional, on its own lattice. Gaps are between the last filled and the first empty level on four k-points that include Γ, after a search for lower electronic states, and HSE06's are on the r²SCAN+rVV10 structures. Optical permittivities and Born charges are by perturbation theory, on k-points that our DFT code refines. The ions' harmonic response, the stiffness and the Berry phases are by finite differences on the k-point (¼, ¼, ¼).", "definitions": "Permittivities are relative and at fixed strain, stiffnesses are at fixed field, and piezoelectric constants are the proper ones. All are those of one domain, with no part from moving walls, hopping defects or a change of phase. Axes 1, 2 and 3 are x, y and z, which lie along or near each cell's a, b and c. In the polar phase a is the long axis, and c points along the polarisation as counted from the fluorite structure. The tetragonal phase has a cell like the fluorite's, and its fourfold axis is that of its largest shift, which is usually a. d33f is along the normal of the film, with the plane across it clamped. A mean is a third of the trace. Stiffnesses are the slopes of the stress in the strained state, and C13 is that of σ3. The effective polar frequency is that at which one vibration with all the Born charges' strength would give the ions' part of the permittivity. The shifts are means along axis 3, for a field or a strain along it, and linearity is tested only there. Coordinations are Hoppe's effective ones.", "known_errors": ["Mean errors of r²SCAN+rVV10 against measurements at room temperature, with marks that were set beforehand: monoclinic and polar fluorites' static permittivity, 17% on 4 values (mark 25%); bulk yttria-stabilised zirconia's static permittivity, 21% on 4 values (mark 20%) and 44% on 1 change with doping, which misses; doped tetragonal and cubic films' static permittivity, 41% on 6 values (mark 25%), which misses; yttria-stabilised zirconia's optical permittivity, 9% on 1 value (mark 10%).", "For HfO2 and its alloys alone, the sizes were off by these amounts: static permittivity −31 to +145% (8 values).", "For ZrO2 and its alloys alone, the sizes were off by these amounts: static permittivity −11 to +27% (6 values); optical permittivity +9% (1 value).", "Laboratories differ by up to about half on these permittivities. Stiffnesses, piezoelectric constants, strained films and uncompensated vacancies weren't checked against measurements.", "Against denser k-meshes, in one or two doped cells, the semilocal permittivities, stiffnesses and e33 moved by 0.2% at most, and the shears' e by under 2%, but the one k-point splits tetragonal HfO2's two equal principal values by up to 6%.", "In 16 polar cells VASP, along our DFT code's patterns of shifts, differed on average by 2.9% in the ions' part of ε33, 3.7% in e33 and 0.6% in C33.", "In 3 doped hafnias, the standard deviation between two or three quasi-random arrangements was 0 to 2% in the monoclinic phase's mean static permittivity, 1 to 5% in the polar one's, 18 to 39% in the tetragonal one's and 7 to 43% in e33.", "In 5 doped zirconias, the standard deviation between two or three quasi-random arrangements was 0 to 1% in the monoclinic phase's mean static permittivity, 1 to 10% in the polar one's, 2 to 7% in the tetragonal one's and 3 to 32% in e33."], "doubts": ["Some of these results are doubtful; see the notes after them."], "phases": {"polar orthorhombic (Pca2₁)": {"mean_static_permittivity": {"r²SCAN+rVV10": 19.6, "r²SCAN": 20.2, "PBEsol": 21.1, "LDA": 20.4}, "static_permittivity_normal_to_the_film": {"r²SCAN+rVV10": 21.1, "r²SCAN": 21.7, "PBEsol": 22.6, "LDA": 21.9}, "static_permittivity_11_22_33": {"r²SCAN+rVV10": [17.2, 20.6, 21.1], "r²SCAN": [17.7, 21.2, 21.7], "PBEsol": [18.4, 22.4, 22.6], "LDA": [17.7, 21.6, 21.9]}, "mean_optical_permittivity": {"r²SCAN+rVV10": 4.67, "r²SCAN": 4.65, "PBEsol": 5.07, "LDA": 5.09}, "e33_C_per_m2": {"r²SCAN+rVV10": -1.08, "r²SCAN": -0.94, "PBEsol": -1.1, "LDA": -1.36}, "e31_C_per_m2": {"r²SCAN+rVV10": -0.87, "r²SCAN": -0.99, "PBEsol": -0.8, "LDA": -0.58}, "e32_C_per_m2": {"r²SCAN+rVV10": -1.51, "r²SCAN": -1.49, "PBEsol": -1.56, "LDA": -1.66}, "e15_C_per_m2": {"r²SCAN+rVV10": 0.03, "r²SCAN": 0.01, "PBEsol": 0.08, "LDA": 0.17}, "e24_C_per_m2": {"r²SCAN+rVV10": 0.74, "r²SCAN": 0.73, "PBEsol": 0.81, "LDA": 0.89}, "d33f_pm_per_V": {"r²SCAN+rVV10": -2.62, "r²SCAN": -2.3, "PBEsol": -2.84, "LDA": -3.44}, "C11_C22_C33_GPa": {"r²SCAN+rVV10": [445, 403, 414], "r²SCAN": [432, 403, 416], "PBEsol": [423, 382, 396], "LDA": [451, 397, 410]}, "C23_C13_C12_GPa": {"r²SCAN+rVV10": [144, 141, 197], "r²SCAN": [143, 134, 189], "PBEsol": [138, 139, 190], "LDA": [145, 156, 209]}, "C44_C55_C66_GPa": {"r²SCAN+rVV10": [96, 101, 145], "r²SCAN": [95, 95, 141], "PBEsol": [87, 91, 136], "LDA": [90, 97, 145]}, "gap_eV": {"r²SCAN+rVV10": 4.25, "r²SCAN": 4.34, "PBEsol": 3.81, "LDA": 3.74, "HSE06": 5.44}, "lattice_constants_A": {"r²SCAN+rVV10": [5.127, 4.932, 5.101], "r²SCAN": [5.143, 4.944, 5.115], "PBEsol": [5.125, 4.932, 5.102], "LDA": [5.078, 4.892, 5.06]}, "what_explains_them_in_r²SCAN+rVV10": {"angles_deg": [90.4, 90.0, 90.0], "volume_per_cation_site_A3": 32.24, "density_g_per_cm3": 10.542, "by_element": {"Be": {"coordination": 3.0, "bond_A": 1.563, "bader_charge_e": 1.76, "mean_born_charge_e": 2.02, "shift_against_O_pm_per_MV_per_cm": 0.08, "shift_against_O_pm_per_percent_of_strain": -0.08}, "Hf": {"coordination": 6.7, "bond_A": 2.111, "bader_charge_e": 2.72, "mean_born_charge_e": 5.19, "shift_against_O_pm_per_MV_per_cm": 0.66, "shift_against_O_pm_per_percent_of_strain": -0.89}, "O": {"coordination": 3.3, "bond_A": 2.085, "bader_charge_e": -1.37, "mean_born_charge_e": -2.59}}, "mean_stress_in_the_plane_GPa": -9.9, "anions'_mean_polar_shift_A": 0.278, "vacancies'_and_guest_anions'_sites": [{"what": "anion vacancy", "bonded_sites": ["Be", "Hf", "Hf", "Hf"], "nearest_dopant_A": 2.1}], "effective_polar_frequency_per_cm": 327, "ions'_part_of_the_permittivity_33": {"linear": 16.4, "between fields of ±1 MV/cm": 16.4}, "with_the_ions_clamped": {"e33_C_per_m2": 0.64, "C33_GPa": 471}, "ions'_part_of_e33_C_per_m2": {"linear": -1.72, "between strains of ±0.5%": -1.72}}}, "tetragonal (P4₂/nmc)": {"orientation": "It has its fourfold axis in the film's plane.", "mean_static_permittivity": {"r²SCAN+rVV10": 30.6, "r²SCAN": 32.1, "PBEsol": 31.9, "LDA": 31.5}, "static_permittivity_normal_to_the_film": {"r²SCAN+rVV10": 36.8, "r²SCAN": 38.0, "PBEsol": 38.0, "LDA": 38.3}, "static_permittivity's_principal_values": {"r²SCAN+rVV10": [18.0, 33.9, 39.9], "r²SCAN": [18.2, 36.0, 42.1], "PBEsol": [19.3, 35.1, 41.3], "LDA": [19.1, 33.9, 41.5]}, "mean_optical_permittivity": {"r²SCAN+rVV10": 4.68, "r²SCAN": 4.66, "PBEsol": 5.08, "LDA": 5.11}, "gap_eV": {"r²SCAN+rVV10": 4.76, "r²SCAN": 4.79, "PBEsol": 4.22, "LDA": 4.21, "HSE06": 5.95}, "lattice_constants_A": {"r²SCAN+rVV10": [5.127, 4.932, 5.103], "r²SCAN": [5.143, 4.944, 5.116], "PBEsol": [5.125, 4.932, 5.103], "LDA": [5.078, 4.892, 5.057]}, "share_of_Hf_and_Zr_with_eight_bonds_of_those_that_vacancies_allow": {"r²SCAN+rVV10": 0.63, "r²SCAN": 0.59, "PBEsol": 0.63, "LDA": 0.66}, "what_explains_them_in_r²SCAN+rVV10": {"angles_deg": [89.1, 89.1, 90.0], "volume_per_cation_site_A3": 32.25, "density_g_per_cm3": 10.539, "by_element": {"Be": {"coordination": 3.9, "bond_A": 1.659, "bader_charge_e": 1.77, "mean_born_charge_e": 2.09, "shift_against_O_pm_per_MV_per_cm": 1.1}, "Hf": {"coordination": 6.6, "bond_A": 2.12, "bader_charge_e": 2.73, "mean_born_charge_e": 5.2, "shift_against_O_pm_per_MV_per_cm": 1.28}, "O": {"coordination": 3.3, "bond_A": 2.097, "bader_charge_e": -1.37, "mean_born_charge_e": -2.59}}, "mean_stress_in_the_plane_GPa": -7.7, "anions'_mean_tetragonal_shift_along_a_b_c_A": [0.27, 0.02, 0.03], "vacancies'_and_guest_anions'_sites": [{"what": "anion vacancy", "bonded_sites": ["Be", "Hf", "Hf", "Hf"], "nearest_dopant_A": 2.1}], "effective_polar_frequency_per_cm": 247, "ions'_part_of_the_permittivity_33": {"linear": 32.0, "between fields of ±1 MV/cm": 32.4}}}, "monoclinic (P2₁/c)": {"orientation": "It has its long axis (when stress-free) along the film's normal and its twofold axis in the film's plane.", "mean_static_permittivity": {"r²SCAN+rVV10": 16.4, "r²SCAN": 16.6, "PBEsol": 17.2, "LDA": 16.5}, "static_permittivity_normal_to_the_film": {"r²SCAN+rVV10": 14.3, "r²SCAN": 14.5, "PBEsol": 14.8, "LDA": 14.2}, "static_permittivity's_principal_values": {"r²SCAN+rVV10": [14.0, 17.4, 17.8], "r²SCAN": [14.0, 17.8, 18.1], "PBEsol": [14.5, 18.3, 18.8], "LDA": [14.0, 17.6, 18.1]}, "mean_optical_permittivity": {"r²SCAN+rVV10": 4.54, "r²SCAN": 4.51, "PBEsol": 4.91, "LDA": 4.94}, "gap_eV": {"r²SCAN+rVV10": 4.21, "r²SCAN": 4.31, "PBEsol": 3.83, "LDA": 3.74, "HSE06": 5.4}, "lattice_constants_A": {"r²SCAN+rVV10": [5.127, 4.932, 5.323], "r²SCAN": [5.143, 4.944, 5.352], "PBEsol": [5.125, 4.932, 5.335], "LDA": [5.078, 4.892, 5.284]}, "what_explains_them_in_r²SCAN+rVV10": {"angles_deg": [98.1, 90.0, 90.0], "volume_per_cation_site_A3": 33.32, "density_g_per_cm3": 10.202, "by_element": {"Be": {"coordination": 2.9, "bond_A": 1.564, "bader_charge_e": 1.76, "mean_born_charge_e": 2.03, "shift_against_O_pm_per_MV_per_cm": 0.4}, "Hf": {"coordination": 6.6, "bond_A": 2.106, "bader_charge_e": 2.71, "mean_born_charge_e": 5.12, "shift_against_O_pm_per_MV_per_cm": 0.4}, "O": {"coordination": 3.2, "bond_A": 2.079, "bader_charge_e": -1.36, "mean_born_charge_e": -2.55}}, "mean_stress_in_the_plane_GPa": -8.5, "vacancies'_and_guest_anions'_sites": [{"what": "anion vacancy", "bonded_sites": ["Be", "Hf", "Hf"], "nearest_dopant_A": 2.0}], "effective_polar_frequency_per_cm": 363, "ions'_part_of_the_permittivity_33": {"linear": 9.9, "between fields of ±1 MV/cm": 9.9}}}}, "changes": {"from": "HfO2 with Be on 3.12% of the cation sites and compensating vacancies on 1.56% of the O sites, as a (001) film at 0% biaxial strain", "the polar phase's static permittivity normal to the film": {"r²SCAN+rVV10": -0.7, "r²SCAN": -1.0, "PBEsol": -0.5, "LDA": 0.1, "methods_agree_on_the_sign": "too close to tell"}, "the polar phase's e33, in C/m²": {"r²SCAN+rVV10": 0.56, "r²SCAN": 0.63, "PBEsol": 0.54, "LDA": 0.41, "methods_agree_on_the_sign": "yes"}, "the polar phase's d33 with its plane clamped, in pm/V": {"r²SCAN+rVV10": 1.76, "r²SCAN": 1.91, "PBEsol": 1.78, "LDA": 1.39, "methods_agree_on_the_sign": "yes"}, "the tetragonal phase's static permittivity normal to the film, with its fourfold axis in the film's plane": {"r²SCAN+rVV10": 2.0, "r²SCAN": 0.9, "PBEsol": 0.8, "LDA": 4.0, "methods_agree_on_the_sign": "yes", "note": "In at least one method the other case's tetragonal cell is far from its pure phase."}, "the monoclinic phase's static permittivity normal to the film, with its long axis (when stress-free) along the film's normal and its twofold axis in the film's plane": {"r²SCAN+rVV10": -0.2, "r²SCAN": -0.3, "PBEsol": -0.3, "LDA": -0.2, "methods_agree_on_the_sign": "too close to tell"}}, "r²SCAN+rVV10_structure_of_the_polar_phase": {"cell_A": [[10.254, 0.0, 0.0], [0.0, 9.863, 0.0], [-0.006, -0.074, 10.201]], "fractional_positions": {"Be": "0.9541 0.0818 0.9879", "Hf": "0.9833 0.9890 0.5041; 0.0013 0.7424 0.7417; 0.0177 0.7611 0.2471; 0.9828 0.4835 0.0035; 0.9822 0.4875 0.4976; 0.0159 0.2576 0.7512; 0.0169 0.2522 0.2481; 0.7728 0.9864 0.7585; 0.7739 0.9837 0.2448; 0.7401 0.7597 0.0012; 0.7346 0.7586 0.5006; 0.7658 0.4850 0.7522; 0.7676 0.4887 0.2494; 0.7309 0.2560 0.0018; 0.7353 0.2548 0.4987; 0.4820 0.9877 0.0014; 0.4899 0.9880 0.4960; 0.5175 0.7579 0.7495; 0.5194 0.7562 0.2499; 0.4846 0.4874 0.0045; 0.4848 0.4889 0.5005; 0.5184 0.2598 0.7495; 0.5177 0.2550 0.2515; 0.2761 0.0011 0.7380; 0.2662 0.9854 0.2495; 0.2362 0.7498 0.0086; 0.2347 0.7589 0.5025; 0.2649 0.4940 0.7541; 0.2662 0.4870 0.2541; 0.2330 0.2537 0.0019; 0.2328 0.2611 0.5001", "O": "0.8761 0.8402 0.8701; 0.8794 0.8541 0.6231; 0.8725 0.8523 0.3793; 0.8700 0.8334 0.1354; 0.9376 0.5721 0.8169; 0.8191 0.5901 0.5744; 0.9362 0.5854 0.3161; 0.8123 0.5781 0.0612; 0.8685 0.3449 0.8763; 0.8818 0.3510 0.6243; 0.8695 0.3512 0.3746; 0.8800 0.3475 0.1266; 0.9407 0.0859 0.8322; 0.8195 0.0900 0.5785; 0.9356 0.0864 0.3249; 0.8210 0.0843 0.0630; 0.6179 0.8927 0.8758; 0.6340 0.8977 0.6265; 0.6237 0.8940 0.3736; 0.6295 0.8984 0.1238; 0.6844 0.6584 0.8137; 0.5655 0.6611 0.5699; 0.6858 0.6580 0.3218; 0.5685 0.6589 0.0701; 0.6181 0.3960 0.8759; 0.6319 0.3956 0.6242; 0.6202 0.3944 0.3757; 0.6300 0.3938 0.1265; 0.6863 0.1601 0.8180; 0.5650 0.1624 0.5658; 0.6873 0.1579 0.3166; 0.5650 0.1596 0.0677; 0.3500 0.8639 0.8758; 0.3851 0.8541 0.6230; 0.3712 0.8489 0.3751; 0.3859 0.8486 0.1243; 0.4276 0.5955 0.8281; 0.3162 0.5894 0.5740; 0.4365 0.5847 0.3202; 0.3168 0.5845 0.0757; 0.3682 0.3538 0.8758; 0.3793 0.3549 0.6283; 0.3702 0.3504 0.3776; 0.3815 0.3501 0.1271; 0.4402 0.0892 0.8177; 0.3193 0.0878 0.5625; 0.4380 0.0827 0.3163; 0.3162 0.0862 0.0717; 0.1277 0.8937 0.6470; 0.1224 0.8974 0.3829; 0.1401 0.8834 0.1267; 0.1750 0.6763 0.8233; 0.0646 0.6614 0.5628; 0.1867 0.6587 0.3233; 0.0662 0.6529 0.0708; 0.1207 0.3953 0.8752; 0.1304 0.3986 0.6262; 0.1192 0.3923 0.3759; 0.1321 0.3916 0.1268; 0.1849 0.1564 0.8207; 0.0702 0.1589 0.5731; 0.1866 0.1595 0.3175; 0.0614 0.1581 0.0630"}}, "notes_on_the_results": {"doubts": ["In every method the tetragonal cell has distorted with the cell's own period, and only 59 to 66% of the Hf and Zr that could have eight bonds keep them. That can halve its permittivity."]}, "run_times": ["one phase's search with PET-MAD, and its r²SCAN+rVV10 relaxations in our DFT code, 6 runs (95 atoms): 667 to 2,602 s each on 4 vCPUs (AMD EPYC).", "one phase's r²SCAN+rVV10 relaxations in our DFT code as a clamped film, with starts and steps from PET-MAD, 3 runs (95 atoms): 273 to 526 s each on 8 vCPUs (AMD EPYC, Intel Xeon).", "r²SCAN+rVV10 relaxations and responses to fields and strains, for 3 phases, in our DFT code (95 atoms): 4,098 s on 16 vCPUs (AMD EPYC).", "the phases relaxed again in r²SCAN, in our DFT code, with steps from PET-MAD (95 atoms): 321 s on 8 vCPUs (Intel Xeon).", "r²SCAN relaxations and responses to fields and strains, for 3 phases, in our DFT code (95 atoms): 2,200 s on 16 vCPUs (AMD EPYC).", "the phases relaxed again in PBEsol, in our DFT code, with steps from PET-MAD (95 atoms): 291 s on 8 vCPUs (Intel Xeon).", "PBEsol relaxations and responses to fields and strains, for 3 phases, in our DFT code (95 atoms): 2,519 s on 16 vCPUs (Intel Xeon).", "the phases relaxed again in LDA, in our DFT code, with steps from PET-MAD (95 atoms): 198 s on 8 vCPUs (Intel Xeon).", "LDA relaxations and responses to fields and strains, for 3 phases, in our DFT code (95 atoms): 1,499 s on 16 vCPUs (Intel Xeon).", "HSE06 single points in our DFT code, with a search for lower electronic states (95 atoms): 39 s on one H100."]}